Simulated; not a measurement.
{"formula": "C10H10N4O", "space_group": "P-1", "property": "electric field gradients and quadrupole couplings", "method": {"name": "r²SCAN+rVV10", "program": "dft", "known_error": "In our tests on 74 crystals, 83 quadrupole couplings of various elements lay typically 10% from the measured ones, and within 25% four times in five, though small ones can be far off."}, "notes": ["The gradients are for atoms at rest. Vzz is the tensor's principal value of largest size. A coupling is the size of eQVzz/h, for the isotope's tabulated quadrupole moment Q (Stone, IAEA, INDC(NDS)-0833, 2021). A site's number counts its element's sites in the structure's order.", "Our tests had no ²H, and no ¹⁴N in a molecule. Where water or a CH₃, NH₃ or NH₄ group turns, a measured coupling is an average, and can be far smaller.", "The remaining notes are on the crystal's structure and ground state.", "In a crystal of molecules, the gap in r²SCAN+rVV10 was typically 35 to 45% narrower than by G₀W₀ in our tests."], "caution": "Some of these results are doubtful; see the notes after them.", "values": {"sites": {"C1": {"Vzz_1e21_V_per_m2": 3.35, "asymmetry": 0.2}, "C2": {"Vzz_1e21_V_per_m2": 3.66, "asymmetry": 0.07}, "C3": {"Vzz_1e21_V_per_m2": 3.19, "asymmetry": 0.04}, "C4": {"Vzz_1e21_V_per_m2": 2.42, "asymmetry": 0.29}, "C5": {"Vzz_1e21_V_per_m2": 2.85, "asymmetry": 0.23}, "C6": {"Vzz_1e21_V_per_m2": 3.36, "asymmetry": 0.54}, "C7": {"Vzz_1e21_V_per_m2": 2.47, "asymmetry": 0.52}, "C8": {"Vzz_1e21_V_per_m2": -2.19, "asymmetry": 0.29}, "C9": {"Vzz_1e21_V_per_m2": 1.43, "asymmetry": 0.27}, "C10": {"Vzz_1e21_V_per_m2": -2.41, "asymmetry": 0.14}, "H1": {"Vzz_1e21_V_per_m2": 2.83, "asymmetry": 0.02, "isotope": "2H", "quadrupole_coupling_size_MHz": 0.195, "highest_NQR_line_MHz": 0.147}, "H2": {"Vzz_1e21_V_per_m2": 2.82, "asymmetry": 0.07, "isotope": "2H", "quadrupole_coupling_size_MHz": 0.195, "highest_NQR_line_MHz": 0.15}, "H3": {"Vzz_1e21_V_per_m2": 2.74, "asymmetry": 0.09, "isotope": "2H", "quadrupole_coupling_size_MHz": 0.189, "highest_NQR_line_MHz": 0.146}, "H4": {"Vzz_1e21_V_per_m2": 2.83, "asymmetry": 0.06, "isotope": "2H", "quadrupole_coupling_size_MHz": 0.196, "highest_NQR_line_MHz": 0.15}, "H5": {"Vzz_1e21_V_per_m2": 2.88, "asymmetry": 0.06, "isotope": "2H", "quadrupole_coupling_size_MHz": 0.199, "highest_NQR_line_MHz": 0.152}, "H6": {"Vzz_1e21_V_per_m2": 3.61, "asymmetry": 0.12, "isotope": "2H", "quadrupole_coupling_size_MHz": 0.249, "highest_NQR_line_MHz": 0.195}, "H7": {"Vzz_1e21_V_per_m2": 3.73, "asymmetry": 0.12, "isotope": "2H", "quadrupole_coupling_size_MHz": 0.258, "highest_NQR_line_MHz": 0.201}, "H8": {"Vzz_1e21_V_per_m2": 2.88, "asymmetry": 0.05, "isotope": "2H", "quadrupole_coupling_size_MHz": 0.199, "highest_NQR_line_MHz": 0.151}, "H9": {"Vzz_1e21_V_per_m2": 2.7, "asymmetry": 0.04, "isotope": "2H", "quadrupole_coupling_size_MHz": 0.186, "highest_NQR_line_MHz": 0.142}, "H10": {"Vzz_1e21_V_per_m2": 2.69, "asymmetry": 0.03, "isotope": "2H", "quadrupole_coupling_size_MHz": 0.186, "highest_NQR_line_MHz": 0.141}, "O": {"Vzz_1e21_V_per_m2": -13.7, "asymmetry": 0.85, "isotope": "17O", "quadrupole_coupling_size_MHz": 8.5, "highest_NQR_line_MHz": 2.3}, "N1": {"Vzz_1e21_V_per_m2": -10.1, "asymmetry": 0.64, "Vzz_axis": "at 39° to its shortest bond (to C)", "isotope": "14N", "quadrupole_coupling_size_MHz": 5.01, "highest_NQR_line_MHz": 4.56}, "N2": {"Vzz_1e21_V_per_m2": -5.52, "asymmetry": 0.78, "Vzz_axis": "at 90° to its shortest bond (to N)", "isotope": "14N", "quadrupole_coupling_size_MHz": 2.73, "highest_NQR_line_MHz": 2.58}, "N3": {"Vzz_1e21_V_per_m2": -7.69, "asymmetry": 0.81, "Vzz_axis": "at 40° to its shortest bond (to C)", "isotope": "14N", "quadrupole_coupling_size_MHz": 3.8, "highest_NQR_line_MHz": 3.62}, "N4": {"Vzz_1e21_V_per_m2": -8.53, "asymmetry": 0.56, "Vzz_axis": "at 41° to its shortest bond (to C)", "isotope": "14N", "quadrupole_coupling_size_MHz": 4.22, "highest_NQR_line_MHz": 3.75}}}, "structure": {"cell": {"a": 6.979, "b": 7.68, "c": 9.109, "alpha": 109.13, "beta": 104.21, "gamma": 94.38}, "sites": [["C", "2i", 0.004, 0.2915, 0.1808], ["C", "2i", 0.0356, 0.0702, 0.3188], ["C", "2i", 0.0439, 0.8865, 0.8193], ["C", "2i", 0.1294, 0.4307, 0.3221], ["C", "2i", 0.1602, 0.2049, 0.4591], ["C", "2i", 0.182, 0.6176, 0.3279], ["C", "2i", 0.2053, 0.3866, 0.4621], ["C", "2i", 0.3258, 0.5385, 0.6013], ["C", "2i", 0.469, 0.9675, 0.2227], ["C", "2i", 0.4714, 0.8307, 0.7383], ["H", "2i", 0.0023, 0.0716, 0.6865], ["H", "2i", 0.0531, 0.6724, 0.9254], ["H", "2i", 0.1257, 0.6495, 0.2192], ["H", "2i", 0.1424, 0.9957, 0.9265], ["H", "2i", 0.2232, 0.1718, 0.5659], ["H", "2i", 0.3071, 0.4197, 0.8672], ["H", "2i", 0.3125, 0.3187, 0.9905], ["H", "2i", 0.3532, 0.9078, 0.107], ["H", "2i", 0.416, 0.9424, 0.3183], ["H", "2i", 0.403, 0.1044, 0.7888], ["O", "2i", 0.2216, 0.3543, 0.9097], ["N", "2i", 0.2898, 0.7568, 0.455], ["N", "2i", 0.3562, 0.7116, 0.5889], ["N", "2i", 0.4176, 0.5509, 0.7501], ["N", "2i", 0.4911, 0.2657, 0.1651]], "relaxed_in": "r²SCAN+rVV10", "starting_structure": "a measured one from the Crystallography Open Database"}, "ground_state": {"method": "r²SCAN+rVV10", "program": "dft", "energy_above_hull_meV_per_atom": 221, "magnetic_order": "none"}, "notes_on_the_results": {"notes": ["By Löwdin's projections, N1's p orbital along the axis of Vzz holds 1.56 electrons, and the two across it 1.10 each on average; N3's p orbital along the axis of Vzz holds 1.51 electrons, and the two across it 1.14 each on average; N4's p orbital along the axis of Vzz holds 1.53 electrons, and the two across it 1.12 each on average. These counts move charge from anions to cations, so they compare only between sites with like neighbours, and to about 0.03 electron. In our tests such counts followed large changes of a gradient, but not always those of about 10%.", "Where the asymmetry is near 1, Vzz's sign and axis say little.", "The remaining notes are on the crystal's structure and ground state.", "Its volume ends 8% smaller than in the measured structure from which it began. The calculation leaves out thermal and zero-point expansion."]}, "run_times": {"this_property": ["r²SCAN+rVV10 single point with electric field gradients (50 atoms, 112 k-points): 13 s on 16 vCPUs (AMD EPYC).", "r²SCAN+rVV10 single point (50 atoms, 112 k-points): 59 s on 16 vCPUs (Intel Xeon).", "Together these used 19 vCPU-minutes."]}}